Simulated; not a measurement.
{"film": "amorphous In–Ga oxide (In:Ga = 1:5)", "defect": "an added water molecule", "series": "Water molecules in amorphous In–Ga oxide (In:Ga = 1:5), from site to site", "method": "Plane-wave PAW DFT in our DFT code, at the one k-point (¼, ¼, ¼) and at the film's own fixed lattice. r²SCAN found the structures, with the middle of a smooth cutoff at 330 eV in the searches and then at 540 eV. HSE06, DD-PBE0 and HISS are single points at those structures, at 510 eV. DD-PBE0 has 1/ε∞ = 0.298 of exact exchange, by the film's calculated ε∞, and HISS is a double range-separated hybrid. An even number of electrons was relaxed without spin, and then tested for a lower magnetic state in r²SCAN, but not in the hybrids. \"HSE06, relaxed\" is no single point, but has each structure converged again in HSE06. At each charge DFT relaxed starting structures about the site. Where a first round of those gave a form of the wanted sort, with an even number of electrons, a learned potential proposed more. The lowest form of that sort was taken, which needn't be the lowest in the cell. Where hops were searched, it then settled, step by step, into any lower minimum that it reaches with its charge kept, either over less than 0.2 eV or, if that minimum is no hop away, by a way no higher than its lowest hop. The film wasn't annealed about it. Only the neutral molecule was searched, whole or split into two hydroxyls. For those, each H in turn was also tried on every O within 6 Å of the chosen one, so they needn't be neighbours. The first starts lay within about 3.5 Å of the chosen O, and were followed wherever they relaxed to. No dispersion correction was added, which would lower a molecule's energy in the film. Its turning and rattling are treated as harmonic vibrations, which is crude in a wide void. A formation energy counts from the free molecule at rest. The edges are from a 2×2×2 mesh through Γ. Electrons that spread over more than a quarter of the atoms are the band's, and give no value. Atoms' charges and spins, lengths and harmonic wavenumbers are r²SCAN's, the last with all but the defect's own atoms held. A free energy adds the ideal gases, those atoms' modes and an O₂'s spin states, less the chosen O's three modes for each O of the film that those atoms include or replace, and no other change in the film's vibrations or edges. To see whether the glass itself had relaxed, each of r²SCAN's forms was undone and relaxed, which can miss a gain. A form one hop away wasn't, and may include one. It's the end of a hop that was recorded, and others may end lower. In, Ga and Zn count as bonded to O, F or N within 2.65, 2.35 and 2.5 Å, and to Cl within 0.35 more. Two anions are bonded within 2.1 Å, or 2.3 with Cl. A metal's count of O leaves out an added O₂. Its bond to O is broken or made if it passes that length by 0.15 Å on both sides. Coordinates are in Å from the middle of the defect's anions, or from the O that has most of a lone hole, as are a form's distances to the chosen site and to other forms. The film's change leaves out any atom that is added or taken out, with its bonds.", "film's_making": "The film is modelled by 8 cubic, periodic and stoichiometric cells of 180 atoms, with no surface and no hydrogen of their own. A learned potential cooled each from a melt, at 10 K/ps from 1,900 to 700 K, at no pressure. r²SCAN relaxed the cells to zero pressure, though a cube keeps a shear stress of about 1 GPa, and aged them: it put a vacancy (neutral, and +2) or a proton at each O, or a hydride beside each metal atom, relaxed, undid that and relaxed again, and kept any form that was over 0.04 eV lower with no O–O or metal–metal bond. A wider search can still find lower ones. A sputtered or ALD film isn't made so, and its structure may differ.", "known_errors": "At 30 sites of ten such defects in three compositions, r²SCAN's search was repeated with up to twice the starts and other random shakes. Of their 55 forms, 51 kept their energy within 0.05 eV. The other four differed by 0.3 to 0.5 eV (20 to 35% of r²SCAN's mean gap), two each way, so a search can miss a lower form. In cells four times as large, relaxed again in r²SCAN at the lower cutoff and with no new search, 55 formation energies moved by 0.13 eV, and 39 levels by 0.12 (root mean squares; both about 9% of that gap). Those of charged added O, of two holes and of two trapped electrons moved by up to 0.5. At the same structures, 16 r²SCAN levels differed in VASP by 0.04 eV, and 47 formation energies by 0.08 (root mean squares; 3 and 6% of that gap).", "lab_check": "No energy or level of this defect in an amorphous film was compared with a measurement, so those and their trends with composition are unchecked. In crystals, the enthalpies of making Zn(OH)₂, GaOOH and In(OH)₃ from their metals' oxides and water vapour were compared with measured ones, at 298 K and with r²SCAN's harmonic modes. HSE06's were 20% off (0.14 eV for each H₂O; a root mean square), within our bar of 0.2 eV, DD-PBE0's 19%, HISS's 18% and r²SCAN's 6%. HSE06's changes between metals were off by 97% of the measured changes (0.2 eV), which misses our bar of 50%, mostly as it binds GaOOH's water too weakly. The other hybrids' were about as far off, and r²SCAN's by 25%.", "cell": {"atoms": "In12 Ga60 O108", "side_Å": 12.94, "film's_density_g/cm³": 5.5}, "site": "cell 7, site 156, an O that was chosen beside its cell's widest void", "cell's_gap_eV": {"r²SCAN": 2.04, "HSE06": 3.14, "DD-PBE0": 4.32, "HISS": 4.13, "HSE06, relaxed": 3.17}, "charges": [{"charge": "0", "starting_structures": "183", "it_is": "two hydroxyls", "its_anions": [{"atom": "O", "its_metals_(and_how_many_O_each_has)": "Ga at 1.92 Å (5 O), Ga at 2.02 Å (5 O)", "Bader_charge_e": -1.29}, {"atom": "O", "its_metals_(and_how_many_O_each_has)": "In at 2.18 Å (5 O), In at 2.21 Å (6 O)", "Bader_charge_e": -1.28}], "hydrogen": [{"nearest_O_Å": 0.971, "next_O_Å": 1.92, "between_those_O_Å": 2.87, "nearest_O's_metals": "In at 2.18 Å (5 O), In at 2.21 Å (6 O)", "other_H_Å": 6.714, "Bader_charge_e": 0.6}, {"nearest_O_Å": 0.972, "next_O_Å": 1.99, "between_those_O_Å": 2.81, "nearest_O's_metals": "Ga at 1.92 Å (5 O), Ga at 2.02 Å (5 O)", "other_H_Å": 6.714, "Bader_charge_e": 0.6}], "from_the_chosen_site_Å": 6.87, "film's_change": {"furthest_move": "In by 0.68 Å", "move_over_0.5_Å": "1 In and 1 O", "bonds_broken": "1 In–O and 1 Ga–O", "bonds_made": "1 In–O and 2 Ga–O"}, "atoms_within_3.5_Å_xyz": "O 0.68 -0.47 0.52; Ga 1.02 0.71 -0.89; In -0.56 -0.39 2.32; O -0.19 1.78 -1.80; O -1.58 -1.64 -1.13; Ga -2.63 -0.59 0.06; Ga 1.42 -2.14 1.03; O -2.34 0.40 1.67; O 1.71 0.03 -2.46; O 2.43 1.78 -0.35; O -2.80 1.01 -0.87; O -1.88 -2.15 1.41; H -1.53 2.18 2.05; H 0.79 -2.95 -1.60; Ga -1.42 -3.16 -0.08", "its_own_atoms'_wavenumbers_cm⁻¹": [3604, 3597, 1063, 973, 742, 671, 512, 434, 386, 365, 276, 249], "formation_energy_eV": {"r²SCAN": -1.51, "HSE06": -1.15, "DD-PBE0": -1.21, "HISS": -1.3, "HSE06, relaxed": -1.14}, "to_add_for_a_free_energy_eV": {"against": "0.01 bar of H₂O", "100 °C": 0.87}, "lowest_form_of_the_other_sort": {"it_is": "a whole molecule", "its_anions": [{"atom": "O", "its_metals_(and_how_many_O_each_has)": "Ga at 2.01 Å (6 O)", "Bader_charge_e": -1.26}], "hydrogen": [{"nearest_O_Å": 0.971, "next_O_Å": 2.1, "between_those_O_Å": 2.67, "nearest_O's_metals": "Ga at 2.01 Å (6 O)", "other_H_Å": 1.555, "Bader_charge_e": 0.63}, {"nearest_O_Å": 1.002, "next_O_Å": 1.59, "between_those_O_Å": 2.51, "nearest_O's_metals": "Ga at 2.01 Å (6 O)", "other_H_Å": 1.555, "Bader_charge_e": 0.64}], "from_the_chosen_site_Å": 4.93, "film's_change": {"furthest_move": "O by 1.09 Å", "move_over_0.5_Å": "2 O, 1 In and 2 Ga", "bonds_broken": "1 In–O and 2 Ga–O", "bonds_made": "1 In–O and 3 Ga–O"}, "atoms_within_3.5_Å_xyz": "O 0.00 0.00 0.00; H -0.28 -0.49 -0.79; H -0.73 -0.18 0.66; Ga 0.64 1.89 -0.25; O -1.31 -0.96 1.92; O 1.59 1.01 -1.72; O -1.13 -2.38 -0.48; O -0.43 2.33 1.41; Ga 0.48 -0.89 2.59; O -0.83 2.31 -1.33; O 1.55 0.60 2.47; O 2.53 1.92 0.47; O 1.44 -2.25 1.82; In 0.60 -3.28 0.20; Ga -2.31 -2.35 1.07", "its_own_atoms'_wavenumbers_cm⁻¹": [3668, 2991, 1668, 917, 642, 621, 429, 260, 185], "formation_energy_eV": {"r²SCAN": -0.6, "HSE06": -0.27, "DD-PBE0": -0.33, "HISS": -0.39, "HSE06, relaxed": -0.27}, "to_add_for_a_free_energy_eV": {"against": "0.01 bar of H₂O", "100 °C": 0.85}}}], "two_hydroxyls_over_the_whole_molecule_eV": {"r²SCAN": -0.91, "HSE06": -0.88, "DD-PBE0": -0.88, "HISS": -0.91, "HSE06, relaxed": -0.87}, "note_on_the_runs": "A run of rough relaxations has up to four, with the time of all and the steps of the longest.", "run_times": ["rough r²SCAN relaxations of a search, in our DFT code, 48 runs (180 to 183 atoms): 395 to 1,977 s each on 4 vCPUs (AMD EPYC, Intel Xeon).", "relaxations with a learned potential, and not DFT (183 atoms): 7 s on one shared H100.", "r²SCAN relaxation and single point, in our DFT code, 2 runs (183 atoms): 206 to 207 s each on 8 vCPUs (AMD EPYC).", "single points in HSE06, DD-PBE0, HISS, with the search for lower states, in our DFT code, 2 runs (183 atoms): 40 to 52 s each on one H100.", "HSE06 relaxation and single point, in our DFT code, 2 runs (183 atoms): 24 s each on one H100.", "r²SCAN force constants by finite differences, in our DFT code, 3 runs (180 to 183 atoms): 350 to 1,549 s each on 8 vCPUs (AMD EPYC, Intel Xeon).", "the molecule H₂O in each method, with its modes, in our DFT code (3 atoms): 178 s on 8 vCPUs (AMD EPYC).", "rough r²SCAN relaxations of a search, in our DFT code (180 atoms): 9 s on one H200.", "r²SCAN relaxation and single point, in our DFT code (180 atoms): 15 s on one H200.", "single points in HSE06, DD-PBE0, HISS, with the search for lower states, in our DFT code (180 atoms): 36 s on one H200.", "HSE06 relaxation and single point, in our DFT code (180 atoms): 20 s on one H200.", "single points in r²SCAN, HSE06, DD-PBE0, HISS, with the search for lower states, in our DFT code (180 atoms): 120 s on one H200.", "single points in HSE06, with the search for lower states, in our DFT code (180 atoms): 35 s on one H200."]}